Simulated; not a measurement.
{"material": "amorphous Lu₀.₆Zr₀.₄O₁.₀₃N₀.₄₄ on GaN", "family": "amorphous insulators on GaN and silicon carbide", "design": {"channel": "GaN", "host": "Lu", "guest": "Zr", "share": 0.4, "nitrogen": 0.3}, "what": "band alignment of amorphous Lu₀.₆Zr₀.₄O₁.₀₃N₀.₄₄ on GaN(0001)", "method": "The line-up is the mean of 10 stacks in r²SCAN, and the insulator's edges are the median of 6 vibrating cells in dielectric-dependent PBE0. All were quenched with the learned potential PET-MAD. The channel's edges are HSE06's, with spin–orbit coupling. The code is our DFT code, but for the channel's lattice and spin–orbit shift and the permittivity, which are VASP's. The interfaces are abrupt, with no interlayer. A stack has a gap if r²SCAN gives it over 0.3 eV at its one k-point. The others are averaged in, and the barriers are unsound if they are the majority. The optical permittivity is from r²SCAN in VASP.", "check_against_measurements": {"summary": "Barriers for holes were compared with 18 photoemission values from three groups, mostly of simple oxides on GaN. A change of insulator within one group's values was 0.63 eV off, against 1.03 eV for predicting no change, but among the metal oxides alone it was hardly better than predicting no change. Barriers for electrons failed the same check (1.6 eV off, no better than no change), and oxynitrides, the interface's own dipole and the other properties are unchecked.", "properties": {"barrier for holes": {"bar": "missed, with an error in a change of 0.63 eV, where 0.5 was allowed and predicting no change gives 1.03", "least_change_taken_as_resolved": "0.65 eV"}}, "failed": {"barrier for electrons": "an error in a change of 1.63 eV, against a bar of 0.50 and 1.60 for predicting no change"}}, "known_limit": "Against 12 measured cases on GaN and SiC, ten of this method's conduction edges were within about 0.8 eV, as often high as low. MgO's was about 3 eV too low, and that of an oxide of Al and Ti 1.5 eV too high. So a change in the barrier for electrons between insulators was no better than predicting none.", "caveats": ["By our own rule, a cell is partly crystallised if its cations' strongest Bragg peak is over half a perfect crystal's. Glassy ones have 0.15 to 0.4 of it, and some lie between.", "The hybrid's gaps of these glasses can miss those of real films by about 2 eV either way. Silica's is 9.9 eV against a measured 8.9 (Afanas'ev and Stesmans, 2000), and MgO's barriers on GaN are 2.3 eV for holes and 0.1 for electrons, against a measured 1.2 and 2.8 (Supardan and colleagues, 2019)."], "percent_of_stacks_with_a_gap": 100.0, "channel_gap_ev": 3.154, "values": {"electron_barrier_ev": 1.039, "hole_barrier_ev": -0.31, "insulator_gap_ev": 3.883, "density_g_cm3": 7.649, "optical_permittivity": 4.743}, "standard_errors_of_sampling": {"electron_barrier_ev": 0.109, "hole_barrier_ev": 0.112, "insulator_gap_ev": 0.071, "density_g_cm3": 0.076, "optical_permittivity": 0.059}, "partly_crystallised_but_counted_with_the_rest": {"stacks": "0 of 10", "cells_of_the_glass": "0 of 6"}, "definitions": "The barrier for holes is the channel's valence edge less the insulator's, and that for electrons is the insulator's conduction edge less the channel's. By our own rule, the glass's valence edge passes over one filled level for every 20 anions, which in oxides usually puts it 0.2 to 0.7 eV under the highest, and with nitrogen can put it further. Its conduction edge passes over up to as many empty levels that are spread over fewer than ten atoms.", "run_times": ["r²SCAN and HSE06 on the channel's crystal in our DFT code (4 atoms): 11 s on 16 vCPUs (Intel Xeon).", "melt, quench and vibrations of the glass with PET-MAD, 6 runs (99 atoms): 1,496 to 2,060 s each on 4 vCPUs (AMD EPYC).", "r²SCAN relaxation of the glass in our DFT code, 6 runs (99 atoms): 400 to 1,873 s each on 16 vCPUs (Intel Xeon).", "levels of the glass in our DFT code, once with HSE06 and twice with dielectric-dependent PBE0, 6 runs (99 atoms): 741 to 2,128 s each on 16 vCPUs (Intel Xeon).", "melt and quench of the insulator on the channel with PET-MAD, 10 runs (287 atoms): 1,077 to 1,983 s each on 16 vCPUs (AMD EPYC).", "r²SCAN relaxation of the stack in our DFT code, 10 runs (377 atoms): 534 to 1,652 s each on 16 vCPUs (Intel Xeon)."]}